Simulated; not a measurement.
{"molecule": "YCl", "what": "How yttrium monochloride ionises, takes up an electron and breaks into ions, in the gas", "formula": "ClY", "about": "Each species is calculated as one molecule in vacuum, in its lowest form found. Molecules are chosen to fill series, and some have never been made.", "series": ["The ions of MCl, in the gas", "The ions of YX, in the gas", "The ions of YClₙ, in the gas", "Ions by the loss of Cl from MCl, in the gas", "Ions by the loss of X from YX, in the gas", "Ions by the loss of Cl from YClₙ, in the gas"], "method": {"program": "PySCF 2.15.1, with density fitting. Our own code converges most of its orbitals, by direct minimisation, moves the atoms, and does some of its sums in a faster order.", "structures": "Relaxed in ωB97X-D3(BJ) and def2-TZVP (def2-SVP on C and H past 12 atoms), with core potentials beyond Kr, and with diffuse s and p functions for an anion. Differences of its forces gave the harmonic vibrations. Hirshfeld's charges and spins rest on spherical, spin-restricted Hartree–Fock atoms in their ground configurations, with fractional fillings.", "search": "A neutral's shapes, conformers and spins were searched with the learned potential OrbMol-v2, and then with DFT. Each ion was relaxed in its likely spins, first in def2-SVP, from the neutral's structure, from forms that the potential proposed and, with up to 8 atoms, from stretched and bent ones. It's the lowest form that any start reached, even if its bonds changed. Other isomers weren't searched for, and may lie lower.", "energies": "Differences of single points on those structures, with all electrons and scalar relativity (X2C), in x2c-TZVPPall with diffuse s, p and d functions (on H, x2c-TZVPall with a diffuse s). Each electronic state is the lowest found in ωB97X-D3(BJ), and the other methods start from it. Open shells are unrestricted, and so is a singlet where that was found to lower it. The main method is ωB97M-V, whose VV10 term is added after convergence, and B2GP-PLYP is a double hybrid. Each species has the spin that is lowest in ωB97M-V, unless all three other functionals put another lower. PBE0, and r²SCAN more so, tend to spread a hole or an extra electron too widely, which makes such ions too stable. An anion counts only if it holds its electron, in ωB97M-V and at its own structure, since the energy of one that doesn't depends on the basis.", "CCSD(T)": "On BHandHLYP's determinant of the same state, in x2c-QZVPPall with diffuse s to f functions (on H, x2c-TZVPPall with diffuse s and p). The empty orbitals are cut to the natural ones with fillings over about 10⁻⁴, and MP2 adds the rest. The valence is correlated, with the outer core of groups 1 to 12 and the filled d shell of groups 13 and 14. It isn't extrapolated to a complete basis.", "shared_terms": "Every method's value includes the same spin–orbit shift, from two-component X2C with Boettger's screening, in a split-valence basis, with 30% exact and 70% non-collinear Slater exchange, whose spin part is scaled where a transition metal's spin would otherwise change. In tests that scaling itself lowered a state by up to 0.14 eV (2% of an ionisation energy), and which states had it isn't recorded. The shift can also miss much of a degenerate level's lowering, which matters most in small radicals of heavy metals. Adiabatic values and thresholds are for 0 K, with the same unscaled zero-point energies. Vertical ones have none. An affinity is positive where the anion lies below the neutral.", "neutrals_whose_search_was_refined_in_PBE0-D3(BJ)_in_dft": ["YCl"]}, "checks_against_measurements": ["On 24 measured vertical ionisation energies of transition metals' compounds (d⁰ and d¹⁰ halides and oxides, metallocenes and two carbonyls), ωB97M-V is off by a mean of 0.22 eV (2.3%), which passes the limit of 5% that was set beforehand, as do its trends. It had no case like this one, so this counts as unchecked.", "On 23 measured adiabatic ionisation energies of transition metals' compounds (small oxides, carbonyls, Cp compounds and three monofluorides), ωB97M-V is off by a mean of 0.22 eV (2.9%), which passes the limit of 5% that was set beforehand, as do its trends. It had no case like this one, so this counts as unchecked.", "On 36 measured adiabatic electron affinities of transition metals' compounds (mostly oxides and carbonyls, with only two halides), ωB97M-V is off by a mean of 0.20 eV (9.8%), which passes the limit of 12% that was set beforehand, as do its trends. It had no case like this one, so this counts as unchecked.", "On 14 measured vertical detachment energies (two thirds of them of metal halides' closed-shell anions), ωB97M-V is off by a mean of 0.13 eV (2.7%), but that is too few to judge. It gave no value for 1 more. Its mean signed error is -2.0%, and its largest is 0.22 eV. Its differences between related molecules are 17% off, and 5 of the 5 that are clearly not zero have the right sign. The other methods' mean errors are PBE0-D3(BJ) 11.1% on 14, r²SCAN-D4 15.0% on 14, B2GP-PLYP-D3(BJ) 5.4% on 14, CCSD(T) 1.2% on 14.", "On 16 measured thresholds of dissociative ionisation (of halomethanes, three hydrides and three carbonyls), ωB97M-V is off by a mean of 0.25 eV (2.1%), which passes the limit of 3% that was set beforehand, as do its trends. It had no case like this one, so this counts as unchecked.", "Vertical affinities and the other thresholds have no check of their own."], "check_of_the_search": "120 of these molecules, of up to 25 atoms, were drawn at random and calculated again from other starts, with twice the search. Of 63 main-group ones, 59 kept their ionisation energies and adiabatic affinity within 0.05 eV (about 0.5% of an ionisation energy), and in 1 a value changed by over 0.2 eV or only one search found the ion. Of 57 with a transition metal, 54 kept their ionisation energies and adiabatic affinity within 0.05 eV (about 0.5% of an ionisation energy), and in none a value changed by over 0.2 eV or only one search found the ion.", "check_in_a_second_code": "Psi4 1.11 repeated ωB97M-V's single points for 56 small molecules drawn at random, from its own first guess and with no search for the electronic state. Of 99 adiabatic ionisation energies and affinities, 88 agree within 0.02 eV (about 0.2% of an ionisation energy, or 1% of an affinity), and 9 differ by over 0.1 eV. In 8 of those Psi4's total energies are the higher, as they would be if it stopped in a higher state. The median difference is 0.3 meV. ", "doubts": ["One determinant may give only part of the spin–orbit lowering of the free Y, so thresholds that produce it may be too high.", "Some of these results are doubtful; see the notes after them."], "ionisation": {"vertical_ionisation_energy": {"eV": {"ωB97M-V": 6.63, "PBE0-D3(BJ)": 6.42, "r²SCAN-D4": 6.15, "B2GP-PLYP-D3(BJ)": 6.55, "CCSD(T)": 6.7}, "agreement": "They agree on its sign, and span 0.55 eV (8% of ωB97M-V's).", "of_which_eV": {"spin–orbit": 0.0}}, "adiabatic_ionisation_energy": {"eV": {"ωB97M-V": 6.6, "PBE0-D3(BJ)": 6.37, "r²SCAN-D4": 6.18, "B2GP-PLYP-D3(BJ)": 6.52, "CCSD(T)": 6.67}, "agreement": "They agree on its sign, and span 0.49 eV (7% of ωB97M-V's).", "of_which_eV": {"zero-point": 0.0, "spin–orbit": 0.0}}, "the_ion's_relaxation_from_the_neutral's_structure_in_ωB97M-V_eV": -0.04, "the_orbital_that_is_emptied_in_ωB97M-V": {"percent_on": {"Y 5s": 84, "Y 4d": 9, "beyond the free atoms' filled and partly filled shells": 7}, "rms_radius_Å": 2.1, "without_that_electron_it_is_a": "doublet"}}, "attachment": {"vertical_electron_affinity": {"eV": {"ωB97M-V": 0.37, "PBE0-D3(BJ)": 0.67, "r²SCAN-D4": 0.93, "B2GP-PLYP-D3(BJ)": 0.35, "CCSD(T)": 0.44}, "agreement": "They agree on its sign, and span 0.58 eV (157% of ωB97M-V's).", "of_which_eV": {"spin–orbit": 0.04}}, "adiabatic_electron_affinity": {"eV": {"ωB97M-V": 0.51, "PBE0-D3(BJ)": 0.76, "r²SCAN-D4": 1.03, "B2GP-PLYP-D3(BJ)": 0.48, "CCSD(T)": 0.56}, "agreement": "They agree on its sign, and span 0.55 eV (108% of ωB97M-V's).", "of_which_eV": {"zero-point": 0.01, "spin–orbit": 0.04}}, "anion's_vertical_detachment_energy": {"eV": {"ωB97M-V": 0.61, "PBE0-D3(BJ)": 0.89, "r²SCAN-D4": 1.15, "B2GP-PLYP-D3(BJ)": 0.58, "CCSD(T)": 0.65}, "agreement": "They agree on its sign, and span 0.57 eV (93% of ωB97M-V's).", "of_which_eV": {"spin–orbit": 0.04}}, "the_ion's_relaxation_from_the_neutral's_structure_in_ωB97M-V_eV": -0.13, "the_extra_electron's_orbital_in_the_relaxed_anion_in_ωB97M-V": {"percent_on": {"Y 4d": 80, "beyond the free atoms' filled and partly filled shells": 20}, "rms_radius_Å": 1.7, "without_that_electron_it_is_a": "singlet"}}, "breaking": {"a_threshold_is": "The least energy that an electron has to bring, for two parts at rest in their lowest forms. An ion can appear later than that, since no barrier or rate of breaking is calculated, and attachment happens only at the molecule's resonances, which aren't calculated either. A negative threshold means that the step gives out energy. To break a bond into neutrals or an ion pair, an electron usually has to excite the molecule first, which can take several eV more than the energy given. Only the breaks that are listed were calculated, and another, such as one within a ligand or the loss of H2 or HX, may need less.", "breaks": [{"parts": [{"species": "Y", "name": "yttrium atom", "spins": {"Y": "doublet", "Y⁺": "singlet"}, "in_ωB97M-V_eV": {"adiabatic ionisation energy": 6.17}, "notes": ["The lowest form found of Y⁻ doesn't hold its electron in ωB97M-V."]}, {"species": "Cl", "name": "chlorine atom", "spins": {"Cl": "doublet", "Cl⁺": "triplet", "Cl⁻": "singlet"}, "in_ωB97M-V_eV": {"adiabatic ionisation energy": 12.99, "adiabatic electron affinity": 3.59}}], "thresholds": [{"bond dissociation energy at 0 K": "YCl → Y + Cl", "eV": {"ωB97M-V": 5.22, "PBE0-D3(BJ)": 5.12, "r²SCAN-D4": 4.99, "B2GP-PLYP-D3(BJ)": 5.3, "CCSD(T)": 5.29}, "agreement": "They agree on its sign, and span 0.31 eV (6% of ωB97M-V's).", "of_which_eV": {"zero-point": -0.02, "spin–orbit": -0.08}}, {"dissociative ionisation": "e⁻ + YCl → Y⁺ + Cl + 2 e⁻", "eV": {"ωB97M-V": 11.39, "PBE0-D3(BJ)": 11.37, "r²SCAN-D4": 11.15, "B2GP-PLYP-D3(BJ)": 11.42, "CCSD(T)": 11.41}, "agreement": "They agree on its sign, and span 0.27 eV (2% of ωB97M-V's).", "of_which_eV": {"zero-point": -0.02, "spin–orbit": -0.05}, "dissociation_energy_of_YCl⁺_into_these_in_ωB97M-V_eV": 4.79}, {"dissociative ionisation": "e⁻ + YCl → Y + Cl⁺ + 2 e⁻", "eV": {"ωB97M-V": 18.2, "PBE0-D3(BJ)": 18.1, "r²SCAN-D4": 18.01, "B2GP-PLYP-D3(BJ)": 18.19, "CCSD(T)": 18.19}, "agreement": "They agree on its sign, and span 0.19 eV (1% of ωB97M-V's).", "of_which_eV": {"zero-point": -0.02, "spin–orbit": -0.06}, "dissociation_energy_of_YCl⁺_into_these_in_ωB97M-V_eV": 11.6}, {"dissociative attachment": "e⁻ + YCl → Y + Cl⁻", "eV": {"ωB97M-V": 1.63, "PBE0-D3(BJ)": 1.6, "r²SCAN-D4": 1.41, "B2GP-PLYP-D3(BJ)": 1.79, "CCSD(T)": 1.77}, "agreement": "They agree on its sign, and span 0.38 eV (23% of ωB97M-V's).", "of_which_eV": {"zero-point": -0.02, "spin–orbit": -0.04}, "dissociation_energy_of_YCl⁻_into_these_in_ωB97M-V_eV": 2.14}, {"ion pair": "e⁻ + YCl → Y⁺ + Cl⁻ + e⁻", "eV": {"ωB97M-V": 7.8, "PBE0-D3(BJ)": 7.85, "r²SCAN-D4": 7.58, "B2GP-PLYP-D3(BJ)": 7.91, "CCSD(T)": 7.88}, "agreement": "They agree on its sign, and span 0.33 eV (4% of ωB97M-V's).", "of_which_eV": {"zero-point": -0.02, "spin–orbit": -0.01}}]}], "notes": ["In ωB97M-V the lowest dissociative ionisation here is e⁻ + YCl → Y⁺ + Cl + 2 e⁻, at 11.39 eV. It's the lowest in the other methods too."]}, "structures": [{"species": "YCl", "spin": "singlet", "spins_relaxed": ["singlet", "triplet"], "in_ωB97X-D3(BJ)": {"parts": [{"part": "Y", "count": 1, "Hirshfeld_charge_e": 0.28}, {"part": "Cl", "count": 1, "distances_Å": {"Y–Cl": 2.383}, "Hirshfeld_charge_e": -0.28}], "zero_point_energy_eV": 0.024, "harmonic_wavenumbers_cm⁻¹": "390", "atoms_Å": "Y 0.000 0.000 0.000; Cl 0.325 0.826 2.212"}}, {"species": "YCl⁺", "spin": "doublet", "⟨S²⟩_in_ωB97M-V": 0.75, "starts_relaxed": {"by DFT": 4}, "in_ωB97X-D3(BJ)": {"parts": [{"part": "Y", "count": 1, "Hirshfeld_charge_e": 1.14, "Hirshfeld_spin": 0.98}, {"part": "Cl", "count": 1, "distances_Å": {"Y–Cl": 2.306}, "Hirshfeld_charge_e": -0.14, "Hirshfeld_spin": 0.02}], "zero_point_energy_eV": 0.028, "harmonic_wavenumbers_cm⁻¹": "452", "atoms_Å": "Y 0.000 0.000 0.000; Cl 0.273 0.832 2.134"}}, {"species": "YCl⁻", "spin": "doublet", "⟨S²⟩_in_ωB97M-V": 0.76, "spins_relaxed": ["doublet", "quartet"], "starts_relaxed": {"by DFT": 5}, "in_ωB97X-D3(BJ)": {"parts": [{"part": "Y", "count": 1, "Hirshfeld_charge_e": -0.56, "Hirshfeld_spin": 0.98}, {"part": "Cl", "count": 1, "distances_Å": {"Y–Cl": 2.533}, "Hirshfeld_charge_e": -0.44, "Hirshfeld_spin": 0.02}], "zero_point_energy_eV": 0.017, "harmonic_wavenumbers_cm⁻¹": "268", "atoms_Å": "Y 0.000 0.000 0.000; Cl 0.311 0.828 2.373"}}], "notes_on_the_results": {"doubts": ["The methods disagree on the spin of Y⁺: the triplet is lower in PBE0-D3(BJ) and r²SCAN-D4, by up to 0.10 eV. The relaxed Y⁺ is taken as the singlet in every method.", "In ωB97M-V, Y⁺ is a mixture of spins (⟨S²⟩ is 0.51, against 0.00 for a pure singlet), and no energy is corrected for that."]}, "run_times": ["ωB97X-D3(BJ) relaxations of a neutral species, with its vibrations, and its single points in four functionals and with spin–orbit coupling, and its ions at that structure, its Hartree–Fock orbitals and its dipole in small fields, in PySCF, 3 runs (1 to 2 atoms): 20 to 233 s each on 4 vCPUs (AMD EPYC).", "CCSD(T) in a quadruple-zeta basis, in PySCF, 8 runs (1 to 2 atoms): 6 to 194 s each on 4 vCPUs (AMD EPYC).", "ωB97X-D3(BJ) relaxations of a cation, with its vibrations, and its single points in four functionals and with spin–orbit coupling, in PySCF, 3 runs (1 to 2 atoms): 14 to 77 s each on 4 vCPUs (AMD EPYC, Intel Xeon).", "ωB97X-D3(BJ) relaxations of an anion, with its vibrations, and its single points in four functionals and with spin–orbit coupling, in PySCF, 2 runs (1 to 2 atoms): 13 to 173 s each on 4 vCPUs (AMD EPYC).", "ωB97X-D3(BJ) relaxations of an anion, in PySCF (1 atoms): 60 s on 4 vCPUs (AMD EPYC)."]}